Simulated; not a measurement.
{"formula": "C", "space_group": "R-3m", "property": "dilute substitutional solute", "of": {"solute": "O", "on_the_site_of": "C"}, "method": {"name": "r²SCAN+rVV10 supercell, relaxed in a fixed cell and corrected for its strain", "program": "dft", "known_error": "In pure non-magnetic metals, plain r²SCAN missed 22 measured heats of solution by 0.13 eV on average and up to 0.5, 32 changes of volume by 0.6 Å³ and up to 3.8, with transition metals' the worst, and 18 bindings with a vacancy by 0.07 eV and up to 0.2, and all three heats at saturation were 0.3 to 0.7 eV too high."}, "notes": ["One atom of O took the place of one of C in a supercell of 98 atoms that repeats every 10.0 Å, and the atoms were relaxed in the fixed cell."], "caution": "Some of these results are doubtful; see the notes after them.", "structure": {"cell": {"a": 2.455, "c": 10.049}, "sites": [["C", "6c", 0, 0, 0.1667]], "relaxed_in": "r²SCAN+rVV10", "starting_structure": "a measured one from the Crystallography Open Database"}, "values": {"replaces": "C", "heat_of_solution_from_its_element_eV": 2.98, "heat_of_solution_at_saturation_eV": 5.05, "change_of_volume_Å3_per_solute_atom": -0.3, "strongest_binding_with_a_neighbouring_vacancy_eV": 7.08}, "ground_state": {"method": "r²SCAN+rVV10", "program": "dft", "energy_above_hull_meV_per_atom": 0, "magnetic_order": "none"}, "notes_on_the_results": {"notes": ["Its heat of solution is 2.98 eV, counted from O₂ molecules. At saturation the heat is 5.05 eV, with a chemical potential, counted from the element at 0 K, of −2.08 eV for O, in equilibrium with elemental C and solid CO₂ from the Materials Project. The higher the heat at saturation, the less dissolves.", "Relaxing moves the nearest atoms: 3 C by 0.06 Å outwards. The O ends 0.16 Å off the site, and as nearest neighbours has 3 C at 1.48 Å. By the cell's stress and the host's bulk modulus, each atom of O would shrink the crystal by 0.3 Å³, or 3% of a mean atom's volume. This state has no moments, and no run started with one on the solute.", "Its binding energy with a vacancy of C at 1.42 Å is 7.08 eV, so they attract. There the O moves 0.16 Å away from the empty site. That is counted from the solute and the vacancy in cells of their own, with every cell corrected for its strain. The binding of 7.08 eV is counted from cells with net moments of 0.0 μB for the pair, 1.5 for the lone vacancy and 0.0 for the lone O, which the real crystal may lack.", "No site between the atoms was calculated. Each cell was relaxed again after the O, or a lone vacancy's neighbour, had been pushed 0.3 Å off its place, so that no symmetry could hold it. That lowered the cell's energy by 0.59 eV for the lone vacancy of C, and the results above are for that form. A lower form may still have been missed. Zero-point motion and the entropy of vibrations are left out.", "Only the neutral solute was calculated. The host's bands only touch or overlap slightly, so the real crystal may have a gap, and a charged solute may then cost less.", "The remaining notes are on the crystal's structure and ground state.", "The ground state's bands, in r²SCAN+rVV10, touch or overlap only slightly, and that functional can close a real gap."]}, "run_times": {"this_property": ["Choice of a supercell: 3 s on 16 vCPUs (AMD EPYC).", "r²SCAN+rVV10 single point, 3 runs (2 atoms, 3,136 k-points): 5 s each on 4 vCPUs (AMD EPYC), summing to 15 s.", "r²SCAN+rVV10 single point, 8 runs: from 26 s (98 atoms, 3×3×3 k-mesh, spin-polarised) to 2.4 min (97 atoms, 4×4×4 k-mesh, spin-polarised) on 16 vCPUs, summing to 6.9 min.", "r²SCAN+rVV10 relaxation in a fixed cell, 11 runs (3×3×3 k-mesh): from 19 s (98 atoms, 4 steps) to 2.5 min (97 atoms, spin-polarised, 8 steps) on 16 vCPUs (AMD EPYC), summing to 9.6 min.", "Together these used 4.4 vCPU-hours.", "Its runs, timed or not, include those on the perfect crystal, but not any shared ones behind its elements' energies and its competing phases."]}}